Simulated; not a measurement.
{"formula": "CuPdSbS3", "space_group": "P2_12_12_1", "property": "orbital make-up of the electronic states", "method": {"name": "r²SCAN, with Löwdin's projections of the states", "program": "our DFT code", "known_error": "In our tests on 61 crystals, our DFT code and VASP agreed within 0.05 eV on a centre and 1 point on a share nine times in ten, but another choice of orbitals often changes a share by 10 to 60% of itself, and typically moves a centre by 0.1 eV, or by 0.3 for an early metal's d and 0.7 for a metal's p."}, "notes": ["Our DFT code projects the states on free atoms' orbitals, made orthogonal by Löwdin's method, and our own script averages over energy, so counts and shares are approximate.", "A shell's centre is the mean energy of the middle 80% of its filled states, over all its element's atoms, and its marks are the means around their 10% and 90% points. Its count includes its share of the bonds, so a formally empty shell has one too.", "Energies are from the valence-band top, and states are counted down to −12 eV, or −17 for Sb 5s, Sb 5p and S 3p. A shell may have gaps between its marks, so its centre is a mean and needn't be a level. Weight in a distant band can pull a mark far out, and the centre too.", "The shares of the highest filled and the lowest empty state are means over any states that are degenerate with them. Those within 0.3 eV can differ, since a flatter band nearby can outweigh that state.", "The rest of the states lies in shells that aren't named, such as most elements' outer s, or in no orbital, as between the atoms. Most metals' empty p shells aren't projected on, so their neighbours' counts and shares take in part of that weight.", "These states are calculated without spin–orbit coupling, which would split Sb 5p.", "The remaining notes are on the crystal's structure and ground state.", "r²SCAN puts Cu's and Ag's filled d levels too high, so such a compound's gap is typically 0.6 to 1.1 eV too narrow, and can close."], "values": {"filled_shells": {"Cu 3d": {"electrons_per_atom": 9.7, "centre_eV": -2.01, "lower_mark_eV": -4.0, "upper_mark_eV": -0.7}, "Pd 4d": {"electrons_per_atom": 8.9, "centre_eV": -3.06, "lower_mark_eV": -5.5, "upper_mark_eV": -1.4}, "Sb 5s": {"electrons_per_atom": 1.8, "centre_eV": -8.75, "lower_mark_eV": -13.6, "upper_mark_eV": -2.4}, "Sb 5p": {"electrons_per_atom": 2.5, "centre_eV": null, "lower_mark_eV": null, "upper_mark_eV": -1.1}, "S 3p": {"electrons_per_atom": 4.6, "centre_eV": -3.87, "lower_mark_eV": -6.3, "upper_mark_eV": -0.9}}, "shares_within_0.3_eV_of_the_valence_band_top_percent": {"S 3p": 45, "Cu 3d": 33, "Pd 4d": 11, "Sb 5p": 4, "Sb 5s": 2, "the rest": 5}, "shares_within_0.3_eV_of_the_conduction_band_bottom_percent": {"S 3p": 36, "Pd 4d": 24, "Sb 5p": 19, "Cu 3d": 6, "the rest": 14}, "shares_of_the_highest_filled_state_percent": {"S 3p": 46, "Cu 3d": 30, "Pd 4d": 11, "Sb 5s": 6, "Sb 5p": 3, "the rest": 5}, "shares_of_the_lowest_empty_state_percent": {"S 3p": 26, "Pd 4d": 25, "Sb 5p": 24, "Cu 3d": 5, "the rest": 20}}, "structure": {"cell": {"a": 5.013, "b": 7.557, "c": 12.714}, "sites": [["Cu", "4a", 0.0266, 0.1184, 0.4361], ["Pd", "4a", 0.0059, 0.6303, 0.7508], ["Sb", "4a", 0.0417, 0.1241, 0.1278], ["S", "4a", 0.2203, 0.1284, 0.9134], ["S", "4a", 0.2284, 0.6295, 0.9161], ["S", "4a", 0.2491, 0.379, 0.7054]], "relaxed_in": "r²SCAN", "starting_structure": "a calculated one from the Open Quantum Materials Database"}, "ground_state": {"method": "r²SCAN", "program": "our DFT code", "energy_above_hull_meV_per_atom": 0, "magnetic_order": "none"}, "notes_on_the_results": {"notes": ["Part of Sb 5p lies far down, among the s bands, which pull its lower mark down to −11.4 eV, and can pull its centre too, which comes out at −4.45 eV, so neither is given as a value."]}, "run_times": {"this_property": ["Our DFT code, r²SCAN single point with density of states (24 atoms, 72 k-points, 440-point k-mesh for the density of states): 1.9 min on 16 vCPUs (AMD EPYC)."]}}